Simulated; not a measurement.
{"formula": "Mn2Pd3Cu", "space_group": "Pmmm", "property": "magnetic ground state among collinear orders", "method": {"name": "r²SCAN", "program": "dft", "known_error": "On metals of V to Ni other than oxides and halides in our tests, it told rightly whether a magnet has a net moment or is an antiferromagnet in 82 of 96, made strong magnets' net moments 14% too large on average, and gave moments to 13 of 22 that have no magnetic order. Its competing phases and elements may have used any of our builds. Put on one zero, their energies agreed within 0.13 meV per atom in nine of ten, but about one magnetic run in fifty ended in another state."}, "notes": ["The moments are spins alone, and a site's is that within a sphere whose radius is about 0.4 of its atom's shortest bond.", "Plain r²SCAN's moments in the antiferromagnetic metals that we tested were about right where the measured ones are large, but 1 to 2 μB too high where those are about 2 μB or less. Plain r²SCAN also gives moments, small or large, to many metals that have no magnetic order.", "r²SCAN's large moments on Mn made several metals' volumes over 5% too large in our tests."], "caution": "Some of these results are doubtful; see the notes after them.", "values": {"magnetic_order": "antiferromagnetic", "kind_of_order_is_decided_in_this_method": true, "net_moment_μB_per_formula_unit": 0.0, "site_moments_μB": {"Mn": [4.1, -4.1], "Cu": [0.04, -0.04]}, "list_of_orders": [{"order": "spins opposed in all of the Mn–Mn pairs at 2.96 Å, half at 3.21 Å and all at 5.53 Å", "energy_meV_per_magnetic_atom": -52}, {"order": "the ground state's order (spins opposed in all of the Mn–Mn pairs at 2.96 Å, half at 3.21 Å and none at 5.53 Å)", "energy_meV_per_magnetic_atom": -48}, {"order": "spins opposed in all of the Mn–Mn pairs at 2.96 Å, all at 3.21 Å and none at 5.53 Å", "energy_meV_per_magnetic_atom": -17.3}, {"order": "spins opposed in all of the Mn–Mn pairs at 2.96 Å, none at 3.21 Å and all at 5.53 Å", "energy_meV_per_magnetic_atom": -12.3}, {"order": "parallel spins", "energy_meV_per_magnetic_atom": 0}]}, "structure": {"cell": {"a": 2.851, "b": 3.531, "c": 8.494}, "sites": [["Mn", "2q", 0, 0, 0.1742], ["Pd", "1f", 0.5, 0.5, 0], ["Pd", "2t", 0.5, 0.5, 0.3376], ["Cu", "1c", 0, 0, 0.5]], "relaxed_in": "r²SCAN", "starting_structure": "a calculated one from the Alexandria database"}, "ground_state": {"method": "r²SCAN", "program": "dft", "energy_above_hull_meV_per_atom": 0}, "notes_on_the_results": {"notes": ["By their coarse meshes of k-points, the list's energies can be several meV off.", "The crystal's relaxation began in space group P4/mmm with 6 atoms in the primitive cell, and didn't keep that symmetry.", "Spins are opposed in all of the Mn–Mn pairs at 2.85 Å and in all at 2.96 Å. The spins form (101) layers 0.9 to 1.8 Å apart, two up and two down.", "This is the lowest state found from 27 collinear starts. The list's distances and energies, per Mn, are from rougher runs with fewer k-points, on one structure from earlier in the search, far from the final one. With the two compared states relaxed and with the full k-points, this state lies 128 meV per Mn below parallel spins. The order that is lowest in the list ends 23 meV per Mn above this one. The list leaves out further states, from −2.3 up.", "This order ends lower than in the list, after a relaxation that strains the crystal by up to 11.8%."]}}